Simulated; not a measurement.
{"formula": "NpPu2F8", "space_group": "C2/m", "property": "magnetic ordering temperature, exchange couplings and magnons", "method": {"name": "r²SCAN linear response, with a classical Monte Carlo", "program": "The DFT code and UppASD 6.0.2", "known_error": "Our tests had too few crystals with such spins to give its error, but a weak ferromagnet's temperature can be over ten times too high."}, "notes": ["These values belong to the calculated collinear order, which may well not be the real one, and another order would have others.", "Because of the f moments of Np and Pu, none of the figures below is given as a value.", "The spins are turned slightly, with all the electrons free to relax, and the energy is mapped on E = −Σ J e·e over pairs of unit vectors, so a positive J favours parallel spins.", "The response is on a k-mesh of 576 points, with 122 empty bands and a smearing of 0.1 eV.", "The response leaves out the U with which the crystal was relaxed.", "The Curie–Weiss temperature is much rougher than an ordering temperature, and can have the wrong sign where couplings compete.", "The remaining notes are on the crystal's structure and ground state.", "The ground state's moments on neptunium and plutonium are the spins alone, without the orbital moments that spin–orbit coupling brings. The real moments on neptunium and plutonium, and their order, may be quite different, and in many such metals they vanish.", "r²SCAN+U can choose the wrong magnetic order, or give one to a crystal that really has none."], "caution": "Some of these results are doubtful; see the notes after them.", "structure": {"cell": {"a": 13.992, "b": 4.05, "c": 5.868, "beta": 113.34}, "sites": [["Np", "2a", 0, 0, 0], ["Pu", "4i", 0.3255, 0, 0.3254], ["F", "4i", 0.0963, 0, 0.4355], ["F", "4i", 0.1644, 0, 0.941], ["F", "4i", 0.3, 0, 0.7085], ["F", "4i", 0.4782, 0, 0.2066]], "relaxed_in": "r²SCAN+U (U = 1 eV on Np and 1 eV on Pu)", "starting_structure": "a calculated one from the Alexandria database"}, "values": {"curie_temperature_K": null}, "ground_state": {"method": "r²SCAN+U", "program": "dft", "energy_above_hull_meV_per_atom": 45, "magnetic_order": "ferromagnetic", "kind_of_order_is_decided_in_this_method": false}, "notes_on_the_results": {"notes": ["An oxide or a halide without a gap is often a false metal, whose couplings can be far from the real crystal's.", "In this calculation it is a metal. Its spins are Np 4.02 and Pu 5.49 μB, with what they induce around them. Spin–orbit coupling is left out, and the functional describes the f moments of Np and Pu badly, so what follows may be far from the truth.", "The chief couplings in meV, each with the first atom's number of such neighbours: Pu–Pu −1.00 (2 at 4.02 Å), +0.38 (2 at 4.05 Å), +0.55 (2 at 4.09 Å), +1.70 (1 at 4.48 Å); Np–Np +0.15 (2 at 4.05 Å); Np–Pu +0.49 (2 at 4.18 Å), +0.07 (4 at 4.18 Å), +0.55 (4 at 4.25 Å). They are chosen by strength, number and nearness, and the strongest left out is Pu–Pu +0.47 (2 at 5.87 Å).", "All of one atom's couplings add up to: Np +4.67, Pu +5.00 meV. The model fades them out between 7 and 14 Å, and each sum is of the faded ones, though the chief couplings are given whole. Couplings that aren't listed change these sums markedly.", "Cooled in UppASD, the model ends in a spiral or canted state, 0.01 meV per spin below this order. That gain is 0.5% of the cooled state's energy. In that state the Pu–Pu pairs at 4.02 Å that are parallel in this order have a mean cosine of +0.47, and the Pu–Pu pairs at 5.87 Å that are parallel in this order have a mean cosine of +0.76.", "In a classical Monte Carlo (UppASD) the cooled state orders at 12 K, against 20 K in mean field. That state isn't the collinear order that was calculated. The Curie–Weiss temperature is +19 K.", "The remaining notes are on the crystal's structure and ground state.", "The lowest calculated mixture of competing phases rests on the fitted energy of Np, with which that metal's compounds can be off by 1 eV for each of its atoms. Alloys and other metal-rich compounds of Np are left out in r²SCAN+U, and one of them might lower the mixture.", "The magnetic order is undecided, since the lowest states are too close to rank with confidence.", "The ground state's Fermi level lies less than 0.1 eV above a gap of about 0.9 eV, with 1 electron between them for every 11 atoms, and less than 0.1 eV below a gap of about 0.5 eV, with 1 hole between them for every 11 atoms.", "The crystal comes out as a metal with its U, which suits insulators: a U favours moments, and an order of charges or orbitals that would open a gap can be missed."]}, "run_times": {"this_property": ["r²SCAN single point (11 atoms, 120 k-points, spin-polarised, light settings): 81 s on 4 vCPUs (Intel Xeon).", "r²SCAN single point with exchange couplings (11 atoms, 576 k-points, spin-polarised): 55 min on 16 vCPUs (Intel Xeon).", "UppASD, classical Heisenberg Monte Carlo temperature scan with the model's ground state (3 spins and 327 couplings per cell, supercells of some thousands of spins): 35 s on 16 vCPUs (AMD EPYC).", "Together these used 15 vCPU-hours."]}}